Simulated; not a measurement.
{"formula": "Sr2MgIn12", "space_group": "P4/nbm", "property": "Bader charges", "method": {"name": "r²SCAN, with Bader's analysis of the density", "program": "our DFT code", "known_error": "In our tests on over 100 crystals, our DFT code's and VASP's mean charges of an element differed by 0.01 e in the median, and by about 0.3 e at most, in perchlorates, where our DFT code's match a calculation with all the electrons."}, "notes": ["Sites are numbered by element in the order of the structure's list, and are given only where an element's atoms differ by 0.05 e or more.", "A Bader charge is not an oxidation state: in a salt it's usually smaller, and in an alloy it also counts how the atoms share the space.", "Our own script averages the atoms' charges, and gives any maximum of the density on a bond between two like atoms of a non-metal or metalloid to those atoms.", "Electrons between the atoms, as in an electride, count as an atom's unless the density has a maximum there."], "values": {"mean_charges_e": {"Sr": 1.39, "Mg": 1.44, "In": -0.35}, "charges_of_unlike_sites_e": {"In1": -0.47, "In2": -0.36, "In3": -0.54, "In4": -0.1}, "mean_basin_volumes_Å3": {"Sr": 22.6, "Mg": 7.2, "In": 31.0}}, "structure": {"origin_choice": 2, "cell": {"a": 6.988, "c": 17.382}, "sites": [["Sr", "4h", 0.75, 0.25, 0.2469], ["Mg", "2c", 0.75, 0.25, 0], ["In", "4g", 0.25, 0.25, 0.1842], ["In", "4g", 0.25, 0.25, 0.346], ["In", "8m", 0.0002, 0.9998, 0.0895], ["In", "8m", 0.0819, 0.9181, 0.5699]], "relaxed_in": "r²SCAN", "starting_structure": "a calculated one from the Alexandria database"}, "ground_state": {"method": "r²SCAN", "program": "our DFT code", "energy_above_hull_meV_per_atom": 19, "magnetic_order": "none"}, "run_times": {"this_property": ["Our DFT code, r²SCAN single point with Bader charges (30 atoms, 100 k-points): 34 s on 16 vCPUs (Intel Xeon)."]}}